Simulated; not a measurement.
{"formula": "Hf2Au", "space_group": "I4/mmm", "property": "phonon-limited electrical resistivity", "method": {"name": "Harmonic phonons and their coupling to the electrons by linear response in PBEsol, with spin–orbit coupling, and then the Boltzmann equation, whose result our own script scales to the converged plasma energy", "program": "dft", "known_error": "In our tests on 16 heavy metals it gave 0.6 to 1.3 times the measured resistivities, and typically 0.85 times."}, "notes": ["The mesh of phonons stands for a supercell 12 Å wide. The electrons' smearing of 0.4 eV, with which the phonons were calculated, can hide a weak charge-density wave. For the sums over the Fermi surface, the phonons and their coupling were interpolated onto a much denser mesh.", "The resistivity that is given without an axis is the inverse of the conductivity's mean over directions, the mean free path is a mean too, and the plasma energy a root mean square.", "In our tests on 19 superconductors, which were without spin–orbit coupling, λ in PBEsol missed the value inferred from experiment by a factor of 1.4 on average.", "It's in PBEsol since the DFT code's linear response in r²SCAN doesn't take spin–orbit coupling."], "caution": "Some of these results are doubtful; see the notes after them.", "structure": {"cell": {"a": 3.228, "c": 11.683}, "sites": [["Hf", "4e", 0, 0, 0.338], ["Au", "2a", 0, 0, 0]], "relaxed_in": "r²SCAN", "starting_structure": "a measured one from the Crystallography Open Database"}, "values": {"resistivity_300K_microohm_cm": 32, "resistivity_by_axis_300K_microohm_cm": {"a": 31, "c": 33}, "resistivity_rise_300K_percent_per_K": 0.34, "resistivity_77K_microohm_cm": 7.2, "resistivity_of_8nm_wire_along_best_of_three_axes_300K_microohm_cm": 53, "current_weighted_mean_free_path_300K_nm": 7.6, "drude_lifetime_300K_fs": 11, "electronic_thermal_conductivity_by_wiedemann_franz_300K_W_per_m_K": 23, "plasma_energy_eV": 3.7, "plasma_energy_by_axis_eV": {"a": 3.8, "c": 3.4}, "root_mean_square_fermi_speed_1e6_m_per_s": 0.5, "states_of_both_spins_at_fermi_level_per_eV_per_atom": 0.41, "electron_phonon_coupling_lambda": 0.38, "transport_electron_phonon_coupling": 0.41, "phonon_energy_below_which_half_of_the_transport_coupling_lies_meV": 6.1, "phonon_energy_below_which_half_of_the_resistivity_at_77K_lies_meV": 5.6}, "ground_state": {"method": "r²SCAN", "program": "dft", "energy_above_hull_meV_per_atom": 0, "magnetic_order": "none"}, "notes_on_the_results": {"notes": ["A separate calculation in r²SCAN, without spin–orbit coupling, gave 21 μΩ cm at 300 K, so either value may be well off.", "The values aren't for the structure given, but for the one to which it relaxes again in PBEsol without spin–orbit coupling, where its volume is 2.3% smaller.", "In μΩ cm, the resistivity is 1207 times the transport coupling, λ_tr, over the square of the plasma energy in eV, times 0.99 for how fully 300 K excites the phonons, and times 0.87 for the rest: the current favours the states that scatter least, and the bands change within kT of the Fermi level. The rise with temperature and the value at 77 K are by Ziman's formula, which at 77 K lay 10 to 80% above the full Boltzmann equation in our tests.", "The wire is a square one along a, the best of three directions at right angles, whose walls scatter every electron diffusely. Wires in other directions may differ: in our two tests on cubic metals, they gave up to 7% more in NiAl, and about twice as much in ReO₃.", "The mean free path isn't scaled to the converged plasma energy, and its convergence with the mesh for the Fermi surface wasn't checked. With an eighth of the points on the mesh for the Fermi surface, the resistivity comes out 2% lower, and the wire's differs by 2%. The density of states on the mesh for the Fermi surface is 3% above the converged one, so λ is probably about as much too high. The figure that is given for the states at the Fermi level is the converged one, and not the mesh's. The phonons' own mesh wasn't refined. The phonons were calculated directly at none of the wavevectors that would double the primitive cell, so an instability there could be missed."]}, "run_times": {"this_property": ["PBEsol single point (3 atoms, 147 k-points): 5 s on 4 vCPUs (AMD EPYC).", "PBEsol relaxation, 2 runs (3 atoms, 5 steps): 9 s (576 k-points) and 28 s (3,888 k-points) on 4 vCPUs (AMD EPYC).", "PBEsol+SOC DFPT electron–phonon coupling with its ground state, Boltzmann resistivity and Eliashberg equations (3 atoms, 675 k-points, 25-point q-mesh, 12,800-point fine k- and q-mesh): 98 min on 60 vCPUs (Intel Xeon).", "Together these used 99 vCPU-hours."]}}